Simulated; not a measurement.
{"formula": "C26H20N2O8", "space_group": "P-1", "property": "effective masses", "method": {"name": "r²SCAN+rVV10 without spin–orbit coupling or phonons, as the bare bands' conductivity masses, averaged over each edge's carriers at 300 K", "program": "The DFT code and BoltzTraP2 26.3.1"}, "notes": ["A carrier's mass is the harmonic mean over directions.", "The distance to the next band is the least at one k-point, among the states within 0.1 eV of the edge.", "Values are capped at 50 mₑ. A heavier mass is only rough, and the interpolation's noise can make it far too light.", "Coordinates of k are in the reciprocal axes of the conventional cell.", "The remaining notes are on the crystal's structure and ground state.", "In a crystal of molecules, the gap in r²SCAN+rVV10 was typically 35 to 45% narrower than by G₀W₀ in our tests."], "caution": "Some of these results are doubtful; see the notes after them.", "values": {"electron_mass_mₑ": 2.9, "electron_masses_by_direction_mₑ": {"along a": 1.1, "at 7° from b": 10, "normal to the ab plane": "over 50"}, "electron_density_of_states_mass_mₑ": 3.6, "effective_density_of_conduction_states_at_300_K_per_cm3": 1.7e+20, "conduction_bottom_at": "zone-boundary point k = (0.5, −0.5, 0.5)", "distance_to_the_next_conduction_band_eV": 1.0, "hole_mass_mₑ": 3.5, "hole_masses_by_direction_mₑ": {"along a": 1.2, "at 6° from the normal to the ab plane": "over 50", "at 8° from b": "over 50"}, "hole_density_of_states_mass_mₑ": 6.3, "effective_density_of_valence_states_at_300_K_per_cm3": 4e+20, "valence_top_at": "zone-boundary point k = (0.5, 0, −0.5)", "distance_to_the_next_valence_band_eV": 0.05}, "structure": {"cell": {"a": 4.639, "b": 6.835, "c": 16.662, "alpha": 99.22, "beta": 90.84, "gamma": 95.96}, "sites": [["C", "2i", 0.0445, 0.394, 0.2797], ["C", "2i", 0.1069, 0.9717, 0.5282], ["C", "2i", 0.1622, 0.5548, 0.7808], ["C", "2i", 0.1579, 0.3572, 0.7931], ["C", "2i", 0.1883, 0.7777, 0.5194], ["C", "2i", 0.2391, 0.1099, 0.5926], ["C", "2i", 0.2516, 0.1959, 0.0667], ["C", "2i", 0.3549, 0.7015, 0.8264], ["C", "2i", 0.3449, 0.3071, 0.8504], ["C", "2i", 0.3933, 0.7328, 0.5729], ["C", "2i", 0.4603, 0.547, 0.1046], ["C", "2i", 0.456, 0.3491, 0.1164], ["C", "2i", 0.4458, 0.0529, 0.6423], ["H", "2i", 0.0052, 0.2438, 0.758], ["H", "2i", 0.1018, 0.6625, 0.4702], ["H", "2i", 0.1308, 0.9165, 0.0394], ["H", "2i", 0.1848, 0.2618, 0.6052], ["H", "2i", 0.2333, 0.1798, 0.3136], ["H", "2i", 0.3107, 0.5831, 0.0599], ["H", "2i", 0.359, 0.8542, 0.8166], ["H", "2i", 0.3388, 0.1547, 0.8608], ["H", "2i", 0.4622, 0.5844, 0.5684], ["H", "2i", 0.4437, 0.8393, 0.3094], ["O", "2i", 0.0674, 0.2022, 0.2732], ["O", "2i", 0.0752, 0.2398, 0.0181], ["O", "2i", 0.1815, 0.5215, 0.3304], ["O", "2i", 0.2743, 0.0117, 0.0775], ["N", "2i", 0.4771, 0.1318, 0.3673]], "relaxed_in": "r²SCAN+rVV10", "starting_structure": "a measured one from the Crystallography Open Database"}, "ground_state": {"method": "r²SCAN+rVV10", "program": "dft", "energy_above_hull_meV_per_atom": 191, "magnetic_order": "none"}, "notes_on_the_results": {"notes": ["Electrons, whose edge lies at the zone-boundary point k = (0.5, −0.5, 0.5): 1.05 mₑ along a, 10.1 at 7° from b and 2300 normal to the ab plane, with a harmonic mean of 2.86. Their density-of-states mass, with all bands and valleys, is 3.57 mₑ. At the edge's own wavevector, the next band lies 1.25 eV higher. Among the states within 0.1 eV of the edge, that vertical distance falls to about 1.00 eV.", "The valence band comes within 0.02 eV of its top at the zone-boundary point k = (0.5, −0.5, 0.5) too.", "Holes, whose edge lies at the zone-boundary point k = (0.5, 0, −0.5): 1.17 mₑ along a, 860 at 6° from the normal to the ab plane and 1400 at 8° from b, with a harmonic mean of 3.49. Their band comes within 0.02 eV of that edge at the zone-boundary point k = (0.5, −0.5, 0.5), where the gap counts as direct. Their density-of-states mass, with all bands and valleys, is 6.33 mₑ. At the edge's own wavevector, the next band lies 0.09 eV lower. Among the states within 0.1 eV of the edge, that vertical distance falls to about 0.05 eV.", "The remaining notes are on the crystal's structure and ground state.", "Its volume ends 8% smaller than in the measured structure from which it began. The calculation leaves out thermal and zero-point expansion."], "on_the_method": {"known_error": "We have no test on crystals of molecules or on bands as narrow as its holes', whose masses depend strongly on the functional, and whose real carriers often hop as small polarons."}}, "run_times": {"this_property": ["r²SCAN+rVV10 single point with band energies, 6 runs (56 atoms, 24 k-points): from 6 s (bands at 1 k-point) to 79 s (bands at 320 k-points) on 16 vCPUs, summing to 3.9 min.", "BoltzTraP2, band interpolation and Boltzmann transport (56 atoms, 8 bands, 475 irreducible k-points): 5 s on 4 vCPUs (AMD EPYC).", "Together these used 63 vCPU-minutes."]}}